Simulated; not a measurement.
{"material": "Mo3Sn", "structure_type": "space group Pm-3n", "space_group": "Pm-3n (223)", "method": "Plane-wave PAW DFT, on a perfect, fully ordered crystal. r²SCAN, PBEsol and RPBE each relaxed it at 0 K within its space group, and searched its primitive cell for a lower electronic or magnetic state. Each keeps its own lattice. The main method is r²SCAN, whose lattice and moments any further method takes, with no such search. Spin–orbit coupling is left out unless it's named. The linearised Boltzmann equation was solved with harmonic phonons and their couplings from density-functional perturbation theory. It leaves out thermal expansion, anharmonicity, defects, and scattering by other electrons or by spins. A mean resistivity is that of the mean conductivity. A mean free path is the Fermi surface's ρλ over the resistivity, unless it's weighted by the current.", "lab_check": "This method missed its lab check. At room temperature the main method differed from the measured phonon-limited resistivities of 10 compounds by a factor of 1.6 on average (7 too low). Studies of one compound can differ by 70%. It differed from 16 less certain values, most of which include defects' resistance, by a factor of 1.9 on average (15 too low).", "conventional_cell_by_method": {"r²SCAN": {"a_A": 5.0933}, "PBEsol": {"a_A": 5.0631}, "RPBE": {"a_A": 5.1439}}, "primitive_cell_in_r²SCAN": {"vectors_A": [[5.0933, 0.0, 0.0], [0.0, 5.0933, 0.0], [0.0, 0.0, 5.0933]], "fractional_sites": [["Mo", 0.25, 0.0, 0.5], ["Mo", 0.75, 0.0, 0.5], ["Mo", 0.5, 0.25, 0.0], ["Mo", 0.5, 0.75, 0.0], ["Mo", 0.0, 0.5, 0.25], ["Mo", 0.0, 0.5, 0.75], ["Sn", 0.0, 0.0, 0.0], ["Sn", 0.5, 0.5, 0.5]]}, "by_method": {"r²SCAN": {"resistivity_uohm_cm": {"295 K": 17.7, "373 K": 22.9, "673 K": 42.5}, "at_295_K": {"mean_free_path_nm": 5.56, "current_weighted_mean_free_path_nm": 5.73}, "on_the_0_K_Fermi_surface": {"electron_phonon_coupling": 0.476, "transport_coupling": 0.465, "log_mean_phonon_meV": 20.4, "squared_plasma_energy_eV2": 29.0}}, "PBEsol": {"resistivity_uohm_cm": {"295 K": 17.1, "373 K": 22.1, "673 K": 40.9}, "at_295_K": {"mean_free_path_nm": 5.7, "current_weighted_mean_free_path_nm": 5.88}, "on_the_0_K_Fermi_surface": {"electron_phonon_coupling": 0.45, "transport_coupling": 0.436, "log_mean_phonon_meV": 20.6, "squared_plasma_energy_eV2": 28.0}}, "RPBE": {"resistivity_uohm_cm": {"295 K": 19.8, "373 K": 25.6, "673 K": 47.1}, "at_295_K": {"mean_free_path_nm": 5.09, "current_weighted_mean_free_path_nm": 5.25}, "on_the_0_K_Fermi_surface": {"electron_phonon_coupling": 0.473, "transport_coupling": 0.46, "log_mean_phonon_meV": 19.2, "squared_plasma_energy_eV2": 25.7}}, "r²SCAN with spin–orbit coupling": {"resistivity_uohm_cm": {"295 K": 18.2, "373 K": 23.5, "673 K": 43.7}, "at_295_K": {"mean_free_path_nm": 5.49, "current_weighted_mean_free_path_nm": 5.66}, "on_the_0_K_Fermi_surface": {"electron_phonon_coupling": 0.474, "transport_coupling": 0.463, "log_mean_phonon_meV": 20.4, "squared_plasma_energy_eV2": 28.1}}}, "mean_resistivity_at_295_K": {"range_across_methods_as_percent_of_their_mean": 15.0, "over_copper's_in_the_same_functional": {"r²SCAN": 10.7, "PBEsol": 10.6, "RPBE": 10.6, "r²SCAN with spin–orbit coupling": 11.0}}, "convergence_in_r²SCAN_at_295_K": {"meshes": {"electrons": [12, 12, 12], "phonons": [3, 3, 3], "scattering": [12, 12, 12]}, "compared_with": "only a scattering mesh of half the divisions", "largest_change_of_the_resistivity_along_an_axis_percent": -0.6}, "run_times": ["r²SCAN relaxation of the crystal, with a search for lower electronic states, in the DFT code (8 atoms): 39 s on 32 vCPUs (Intel Xeon).", "PBEsol relaxation of the crystal, with a search for lower electronic states, in the DFT code (8 atoms): 55 s on 32 vCPUs (Intel Xeon).", "RPBE relaxation of the crystal, with a search for lower electronic states, in the DFT code (8 atoms): 41 s on 32 vCPUs (Intel Xeon).", "r²SCAN phonons and phonon-limited resistivity, in the DFT code (8 atoms): 47 s on one H100.", "PBEsol phonons and phonon-limited resistivity, in the DFT code, 2 runs (8 atoms): 502 to 696 s each on 32 vCPUs (Intel Xeon).", "RPBE phonons and phonon-limited resistivity, in the DFT code, 2 runs (8 atoms): 661 to 1,092 s each on 32 vCPUs (AMD EPYC 9755, Intel Xeon).", "r²SCAN with spin–orbit coupling phonons and phonon-limited resistivity, in the DFT code, 2 runs (8 atoms): 4,053 to 6,447 s each on 32 vCPUs (Intel Xeon).", "r²SCAN phonons and phonon-limited resistivity, in the DFT code (8 atoms): 874 s on 32 vCPUs (AMD EPYC)."]}